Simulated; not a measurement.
{"material": "amorphous SiO₂/largely crystalline HfO₂ with an oxide layer of 50% Ba and 50% In", "family": "dipole layers between amorphous silica and largely crystalline hafnia", "design": {"dopant": "In", "codopant": "Ba", "share": 50}, "added_cations_1e14_per_cm2": {"Ba": 3.63, "In": 3.63}, "method": "Learned potentials made this structure. NEP89 quenched the two films, and PET-MAD relaxed them, and then, with every mass set to 25 u, melted the middle of the stack at 5000 K, held it at 3200 K for 4.5 ps, cooled it to 1400 K in 9 ps and then to 100 K, and relaxed it. r²SCAN at 500 eV (PAW, Γ point, dipole correction) then relaxed it for up to 12 steps, towards 0.12 eV/Å. Atoms tagged 0 stayed where the potentials put them, and those tagged 2 moved as one body. The undoped stacks' and crystalline oxides' values were calculated beforehand in the DFT code, with the same PAW files. A threshold shift is the vacuum step of a blank, which is the same stack with a layer of HfO₂, less this stack's.", "check_against_measurements": "This method missed its check: for six elements, differences between mean shifts were 0.32 V off, where 0.25 was allowed and predicting no change gives 0.44. That supports a large change's direction, and not its size. The other quantities are unchecked. No measured shift was compared for Ba. No measured shift was compared for In.", "limits": "There is no silicon channel, gate metal or fixed charge, and the layer was put at the interface by hand. The potentials have no explicit long-range electrostatics. PET-MAD's energies favour large dipoles more than r²SCAN's do, so it probably exaggerates differences between layers. The slab's free faces can set its gap. The melt's height is fixed by an assumed volume for each oxide, which the added thickness mostly repeats.", "note": "This is one small glass. Its step scatters from glass to glass by 0.6 to 1.2 V, depending on the layer, so only the mean of many is a prediction. A state's shares are as the DFT code divides it among the atoms, and another division would give other shares.", "zero_of_the_shifts": "The blank only adds HfO₂ to HfO₂, which should shift nothing, yet its vacuum step lies 0.26 ± 0.05 V from that of the stack with no layer, for an unknown cause. So the zero of these shifts is unsure by about that much, and those from the blank were mostly more negative than the measured ones.", "threshold_shift_of_all_cells_V": {"mean": -0.942, "standard_error": 0.076, "cells": 127, "mean_from_the_stack_with_no_layer": -0.672}, "r2SCAN": {"vacuum_step_hafnia_less_silica_eV": -0.767, "slab_gap_eV": 2.892, "highest_filled_state_shares": {"Si": 0.0, "O": 0.95, "Hf": 0.04, "In": 0.0, "Ba": 0.0}, "lowest_empty_state_shares": {"Si": 0.04, "O": 0.56, "Hf": 0.05, "In": 0.3, "Ba": 0.05}, "threshold_shift_V": -0.706, "largest_force_left_eV_per_angstrom": 0.082, "dopants": {"Ba": {"effective_coordination_number": 5.03, "oxygen_bond_angstrom": 2.69, "share_of_its_oxygens_on_Si": 0.32, "share_of_its_oxygens_on_Hf": 0.68}, "In": {"effective_coordination_number": 4.16, "oxygen_bond_angstrom": 2.085, "share_of_its_oxygens_on_Si": 0.56, "share_of_its_oxygens_on_Hf": 0.44}}, "Si_O_Si_bridges": 43, "oxygens_on_one_Si": 10, "O_O_bonds": 0}, "structure_from_the_learned_potentials": {"cell_angstrom": [10.5, 10.5, 29.0], "elements": "Si Si O O O O O Si O O Si O O O Si O O O Si O O Si Si O O O O Si O O O O Si O Si O Si O Si O O O O O Si O Si Si Si O O Si Si O O O O O O Si O O O O O Si O Si Si O Si O O O O Hf O Hf Hf Hf O O O O O O Hf Hf Hf O O O Hf Hf Hf O O O O O Hf O O O O Hf Hf O O Hf O Hf O O O Hf Hf O O O Hf Hf O O Hf O Hf Hf O Hf O Hf O O O O O O O O O O O O O In In O O In O O O O Ba O Ba Ba Ba In O O", "tags": "000111010100000011001001000110110001111011011111100000000101101100010110222122122112112112122112112122221111222212121212121111222122111111112222111111111111111111", "positions_angstrom": [[7.484, 8.54, 6.013], [7.099, 0.85, 6.001], [1.597, 6.34, 5.67], [4.44, 1.691, 13.121], [8.699, 6.73, 13.323], [8.493, 0.033, 11.278], [4.735, 9.194, 8.679], [1.899, 9.227, 11.404], [6.748, 2.186, 5.135], [9.743, 2.683, 11.215], [2.865, 2.581, 6.138], [6.34, 3.605, 7.245], [8.898, 7.745, 6.059], [1.711, 3.65, 5.701], [1.023, 4.974, 6.312], [5.766, 0.5, 6.901], [4.868, 6.616, 10.783], [7.699, 4.604, 11.91], [5.43, 6.338, 5.776], [4.28, 2.982, 5.498], [6.858, 2.172, 11.108], [6.027, 9.98, 8.151], [9.657, 0.68, 7.831], [0.402, 5.77, 12.548], [5.428, 6.012, 7.391], [2.886, 7.628, 7.627], [1.308, 4.886, 7.914], [4.226, 5.191, 10.932], [1.341, 6.416, 10.23], [9.919, 5.189, 6.12], [6.64, 0.196, 9.456], [2.056, 7.868, 12.316], [6.574, 5.019, 8.028], [10.076, 2.051, 8.626], [5.82, 3.424, 5.704], [1.5, 3.146, 9.852], [6.924, 0.534, 11.03], [3.632, 1.818, 10.376], [1.736, 6.359, 11.816], [6.456, 7.503, 5.347], [2.163, 2.563, 12.523], [9.94, 4.758, 9.647], [7.07, 8.876, 7.561], [2.958, 5.331, 12.056], [6.643, 3.77, 11.048], [6.644, 4.536, 9.571], [9.968, 5.976, 13.977], [3.291, 1.502, 11.971], [9.388, 9.44, 10.458], [3.097, 2.569, 7.737], [2.08, 8.963, 5.541], [1.762, 10.338, 6.372], [2.645, 7.499, 6.023], [8.332, 1.097, 7.021], [2.472, 10.2, 7.815], [7.482, 9.965, 5.201], [10.321, 6.966, 8.071], [2.534, 8.834, 10.002], [4.007, 6.961, 5.333], [0.546, 5.81, 8.972], [2.646, 10.48, 12.086], [2.395, 1.121, 5.617], [9.539, 9.974, 8.925], [3.718, 4.397, 9.593], [0.201, 0.15, 6.701], [9.241, 6.435, 6.95], [7.943, 5.784, 7.641], [10.398, 3.054, 9.859], [3.154, 8.936, 8.549], [0.328, 9.584, 11.254], [3.007, 2.95, 9.331], [5.884, 4.93, 5.049], [5.581, 4.177, 21.935], [5.583, 7.678, 21.928], [8.109, 0.684, 22.129], [3.464, 8.176, 17.14], [8.106, 7.682, 22.126], [4.324, 0.678, 23.512], [0.26, 0.688, 19.779], [9.574, 4.18, 23.524], [2.854, 7.674, 22.119], [1.533, 9.442, 20.31], [9.602, 6.036, 19.672], [0.334, 0.69, 21.931], [4.829, 4.526, 14.935], [9.515, 9.296, 20.024], [4.326, 4.176, 23.518], [7.925, 2.016, 18.349], [0.368, 7.784, 19.733], [5.614, 2.43, 23.892], [8.766, 4.094, 18.094], [0.33, 4.178, 21.941], [9.575, 7.681, 23.513], [5.588, 4.265, 19.817], [10.428, 4.04, 19.78], [3.175, 2.424, 23.947], [4.925, 7.655, 15.757], [3.917, 3.451, 19.136], [0.366, 9.432, 23.875], [8.794, 7.931, 10.573], [1.743, 9.428, 22.408], [0.332, 7.676, 21.93], [2.858, 0.681, 22.122], [3.176, 9.426, 23.933], [6.672, 2.561, 19.964], [7.94, 9.401, 18.719], [2.775, 5.061, 18.842], [6.149, 4.893, 17.995], [8.425, 5.936, 23.946], [9.578, 0.682, 23.516], [5.585, 0.688, 21.933], [1.739, 2.428, 22.421], [1.501, 7.974, 17.803], [5.614, 9.429, 23.88], [1.586, 0.83, 18.266], [6.991, 5.93, 22.418], [1.881, 0.724, 16.37], [8.106, 4.181, 22.138], [1.595, 6.004, 20.242], [3.176, 5.931, 23.944], [8.022, 6.064, 18.367], [6.993, 9.432, 22.416], [1.366, 2.436, 20.378], [9.251, 0.474, 18.192], [5.445, 5.798, 16.27], [4.316, 5.948, 19.991], [4.323, 7.675, 23.508], [1.738, 5.925, 22.42], [8.427, 9.431, 23.944], [5.503, 7.584, 19.879], [0.365, 5.932, 23.892], [6.99, 2.432, 22.423], [4.179, 8.675, 18.854], [9.768, 4.41, 14.433], [6.711, 9.272, 20.316], [1.106, 4.207, 18.246], [6.927, 5.939, 20.237], [9.211, 7.865, 17.834], [7.541, 5.924, 16.188], [6.721, 7.684, 18.257], [8.427, 2.43, 23.951], [5.614, 5.929, 23.884], [0.366, 2.428, 23.895], [2.855, 4.177, 22.135], [0.302, 6.805, 15.052], [0.027, 8.34, 16.313], [8.975, 6.015, 11.302], [7.62, 2.3, 16.27], [6.097, 10.217, 12.124], [8.463, 4.096, 15.943], [3.604, 6.066, 17.302], [0.448, 10.168, 15.496], [2.43, 2.32, 15.429], [5.168, 4.093, 11.704], [5.695, 0.731, 15.168], [9.381, 2.311, 19.846], [10.323, 1.704, 13.25], [6.148, 7.739, 12.542], [4.215, 0.769, 19.61], [3.45, 3.414, 13.962], [3.47, 10.053, 16.333], [6.685, 0.397, 18.053]]}, "structure_after_r2SCAN": {"cell_angstrom": [10.5, 10.5, 29.0], "elements": "Si Si O O O O O Si O O Si O O O Si O O O Si O O Si Si O O O O Si O O O O Si O Si O Si O Si O O O O O Si O Si Si Si O O Si Si O O O O O O Si O O O O O Si O Si Si O Si O O O O Hf O Hf Hf Hf O O O O O O Hf Hf Hf O O O Hf Hf Hf O O O O O Hf O O O O Hf Hf O O Hf O Hf O O O Hf Hf O O O Hf Hf O O Hf O Hf Hf O Hf O Hf O O O O O O O O O O O O O In In O O In O O O O Ba O Ba Ba Ba In O O", "tags": "000111010100000011001001000110110001111011011111100000000101101100010110222122122112112112122112112122221111222212121212121111222122111111112222111111111111111111", "positions_angstrom": [[7.484, 8.54, 6.013], [7.099, 0.85, 6.001], [1.597, 6.34, 5.67], [4.143, 1.864, 13.08], [8.566, 6.97, 13.076], [8.436, 0.009, 11.254], [4.735, 9.194, 8.679], [1.833, 9.208, 11.382], [6.748, 2.186, 5.135], [9.565, 2.74, 11.114], [2.865, 2.581, 6.138], [6.34, 3.605, 7.245], [8.898, 7.745, 6.059], [1.711, 3.65, 5.701], [1.023, 4.974, 6.312], [5.766, 0.5, 6.901], [4.764, 6.635, 10.764], [7.646, 4.6, 11.971], [5.43, 6.338, 5.776], [4.28, 2.982, 5.498], [6.815, 2.195, 11.094], [6.027, 9.98, 8.151], [9.657, 0.68, 7.831], [0.295, 5.867, 12.457], [5.428, 6.012, 7.391], [2.886, 7.628, 7.627], [1.308, 4.886, 7.914], [4.164, 5.196, 10.891], [1.356, 6.442, 10.176], [9.919, 5.189, 6.12], [6.596, 0.211, 9.463], [2.065, 7.857, 12.293], [6.574, 5.019, 8.028], [10.076, 2.051, 8.626], [5.82, 3.424, 5.704], [1.436, 3.231, 9.823], [6.893, 0.56, 11.029], [3.49, 1.819, 10.356], [1.675, 6.38, 11.766], [6.456, 7.503, 5.347], [1.845, 2.545, 12.382], [9.9, 4.798, 9.613], [7.07, 8.876, 7.561], [2.852, 5.278, 11.992], [6.606, 3.789, 11.055], [6.678, 4.581, 9.585], [9.835, 6.292, 13.813], [3.03, 1.537, 11.929], [9.313, 9.416, 10.415], [3.097, 2.569, 7.737], [2.08, 8.963, 5.541], [1.762, 10.338, 6.372], [2.645, 7.499, 6.023], [8.332, 1.097, 7.021], [2.472, 10.2, 7.815], [7.482, 9.965, 5.201], [10.321, 6.966, 8.071], [2.531, 8.849, 9.997], [4.007, 6.961, 5.333], [0.54, 5.813, 8.96], [2.549, 10.47, 12.068], [2.395, 1.121, 5.617], [9.508, 9.98, 8.902], [3.69, 4.399, 9.548], [0.201, 0.15, 6.701], [9.241, 6.435, 6.95], [7.943, 5.784, 7.641], [10.342, 3.091, 9.828], [3.154, 8.936, 8.549], [0.254, 9.427, 11.189], [2.938, 2.968, 9.314], [5.884, 4.93, 5.049], [5.052, 4.591, 21.438], [5.054, 8.091, 21.431], [7.579, 1.097, 21.632], [2.953, 8.611, 16.636], [7.576, 8.095, 21.629], [3.795, 1.091, 23.015], [-0.246, 1.102, 19.296], [9.045, 4.593, 23.027], [2.325, 8.088, 21.622], [1.023, 9.851, 19.828], [9.085, 6.465, 19.194], [-0.196, 1.104, 21.434], [4.451, 4.983, 14.51], [9.005, 9.692, 19.536], [3.796, 4.589, 23.02], [7.443, 2.421, 17.848], [-0.115, 8.2, 19.27], [5.085, 2.843, 23.395], [8.241, 4.515, 17.61], [-0.199, 4.591, 21.444], [9.045, 8.094, 23.016], [5.067, 4.672, 19.316], [9.915, 4.459, 19.282], [2.646, 2.837, 23.45], [4.502, 8.152, 15.287], [3.406, 3.879, 18.589], [-0.163, 9.846, 23.378], [8.645, 7.939, 10.397], [1.213, 9.842, 21.911], [-0.197, 8.09, 21.433], [2.329, 1.094, 21.624], [2.646, 9.839, 23.436], [6.143, 2.963, 19.436], [7.441, 9.794, 18.243], [2.256, 5.487, 18.322], [5.683, 5.281, 17.496], [7.895, 6.349, 23.448], [9.048, 1.095, 23.018], [5.056, 1.101, 21.436], [1.209, 2.841, 21.924], [1.019, 8.424, 17.386], [5.084, 9.842, 23.382], [1.141, 1.203, 17.844], [6.461, 6.344, 21.92], [1.452, 1.168, 15.969], [7.576, 4.594, 21.641], [1.078, 6.404, 19.744], [2.646, 6.344, 23.446], [7.538, 6.472, 17.898], [6.464, 9.846, 21.919], [0.84, 2.864, 19.873], [8.77, 0.868, 17.707], [4.953, 6.263, 15.845], [3.798, 6.353, 19.473], [3.794, 8.088, 23.01], [1.209, 6.338, 21.923], [7.898, 9.844, 23.447], [4.988, 7.989, 19.385], [-0.165, 6.346, 23.394], [6.461, 2.845, 21.926], [3.687, 9.084, 18.337], [9.543, 4.814, 14.418], [6.187, 9.681, 19.813], [0.584, 4.639, 17.749], [6.404, 6.35, 19.737], [8.691, 8.278, 17.316], [7.04, 6.406, 15.662], [6.207, 8.075, 17.758], [7.897, 2.844, 23.454], [5.085, 6.342, 23.387], [-0.163, 2.841, 23.397], [2.325, 4.59, 21.638], [0.164, 7.276, 14.749], [-0.425, 8.82, 15.9], [8.801, 6.049, 11.155], [7.223, 2.644, 15.761], [6.052, 10.338, 12.183], [7.82, 4.528, 15.45], [3.103, 6.517, 16.796], [-0.007, 10.649, 15.083], [1.829, 2.874, 15.154], [5.12, 4.112, 11.649], [5.482, 0.624, 14.818], [8.867, 2.722, 19.342], [9.931, 2.304, 13.372], [5.979, 7.808, 12.567], [3.736, 1.185, 19.109], [3.126, 3.644, 13.732], [3.023, 10.501, 15.886], [6.209, 0.781, 17.53]]}, "run_times": ["melt and quench of 2 cells with the learned potential PET-MAD, 64 runs (162 atoms): 2,210 to 11,181 s each on 4 vCPUs (AMD EPYC, Intel Xeon).", "r²SCAN relaxation, 127 runs (162 atoms): 112 to 1,257 s each on 16 vCPUs (AMD EPYC, Intel Xeon).", "HSE06 single point, 4 runs (162 atoms): 539 to 985 s each on 16 vCPUs (AMD EPYC, Intel Xeon)."]}